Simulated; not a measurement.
{"formula": "Rh5Pd", "space_group": "P4/mmm", "property": "Bader charges", "method": {"name": "r²SCAN, with Bader's analysis of the density", "program": "our DFT code", "known_error": "In our tests on over 100 crystals, our DFT code's and VASP's mean charges of an element differed by 0.01 e in the median, and by about 0.3 e at most, in perchlorates, where our DFT code's match a calculation with all the electrons."}, "notes": ["A Bader charge is not an oxidation state: in a salt it's usually smaller, and in an alloy it also counts how the atoms share the space.", "Our own script averages the atoms' charges, and gives any maximum of the density on a bond between two like atoms of a non-metal or metalloid to those atoms.", "Electrons between the atoms, as in an electride, count as an atom's unless the density has a maximum there."], "structure": {"cell": {"a": 2.697, "c": 11.477}, "sites": [["Rh", "1a", 0, 0, 0], ["Rh", "2g", 0, 0, 0.3272], ["Rh", "2h", 0.5, 0.5, 0.1657], ["Pd", "1d", 0.5, 0.5, 0.5]], "relaxed_in": "r²SCAN", "starting_structure": "a calculated one from the Alexandria database"}, "values": {"mean_charges_e": {"Rh": 0.01, "Pd": -0.07}, "mean_basin_volumes_Å3": {"Rh": 13.8, "Pd": 14.3}}, "ground_state": {"method": "r²SCAN", "program": "our DFT code", "energy_above_hull_meV_per_atom": 37, "magnetic_order": "none"}, "run_times": {"this_property": ["Our DFT code, r²SCAN single point with Bader charges (6 atoms, 972 k-points): 18 s on 4 vCPUs (AMD EPYC)."]}}